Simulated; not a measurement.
{"formula": "Au4GaSn5", "space_group": "Immm", "property": "optical response and colour of a metal", "method": {"name": "r²SCAN", "program": "dft", "known_error": "In our tests on 21 metals, its reflectance near 633 nm missed the measured one by 4 percentage points in the median, but by 19 to 28 in copper, TiN and AuAl₂, and in an earlier test by 38 in VN."}, "notes": ["The spectrum is that of independent particles, without local fields or spin–orbit coupling. The free electrons' damping isn't calculated, but taken as 0.1 eV. The transitions between bands are smeared by 0.1 eV, and their lifetimes, which would smooth peaks and dips, are left out.", "A reflectance is a flat surface's at normal incidence, and the colour is that of its mirror reflection in daylight. They and ε are means over polarisations. The film is free-standing and has that mean ε, and the sunlight is AM1.5G. The sphere is far smaller than the wavelength, and a value for a range is a mean over photon energy.", "r²SCAN puts the filled d bands of Au too high, so any transitions from them begin too low, in a true metal by some tenths of an eV.", "The lowest plasmon is taken as the first energy at which ε₁ rises through zero with an ε₂ under 2, or under 5 if that zero is sharp. The strongest peak of energy loss can lie far higher. Over 8 eV ε₁ often grazes zero, so the plasmon can be many eV wide, and another zero could have counted. Its energy hasn't been tested against measurement."], "structure": {"cell": {"a": 4.289, "b": 7.246, "c": 15.924}, "sites": [["Au", "4g", 0, 0.2146, 0], ["Au", "4i", 0, 0, 0.2943], ["Ga", "2b", 0, 0.5, 0.5], ["Sn", "2c", 0.5, 0.5, 0], ["Sn", "8l", 0, 0.2715, 0.1693]], "relaxed_in": "r²SCAN", "starting_structure": "a calculated one from the Alexandria database"}, "values": {"unscreened_plasma_energy_of_free_electrons_eV": 5.47, "least_unscreened_plasma_energy_over_polarisations_eV": 4.73, "polarisation_of_plasmon_and_onset": "along a", "lowest_plasmon_eV": 11.9, "interband_onset_eV": null, "reflectance_percent": {"450 nm": 68, "550 nm": 72, "633 nm": 76, "650 nm": 77}, "permittivity_at_633_nm": {"ε1": -20, "ε2": 20}, "interband_ε2": {"0.5 eV": 99, "0.75 eV": 73, "1 eV": 68, "1.25 eV": 48, "1.5 eV": 34, "2 eV": 18, "3 eV": 9.4, "5 eV": 4.0}, "plasmonic_quality_−ε1/ε2_at_633_nm": 1.0, "colour_CIELAB": {"L*": 88, "a*": 1, "b*": 3, "C*": 3}, "sunlight_absorbed_by_an_opaque_piece_percent": 24, "daylight_through_a_10_nm_film_percent": 21, "width_of_hyperbolic_range_eV": 0.0, "absorption_of_a_small_sphere_in_water_um2_per_um3": {"400 to 700 nm": 14, "700 to 1350 nm": 2.5}, "mean_interband_ε2_from_800_to_2500_nm": 61}, "ground_state": {"method": "r²SCAN", "program": "dft", "energy_above_hull_meV_per_atom": 73, "magnetic_order": "none"}, "notes_on_the_results": {"notes": ["The free electrons' plasma energy is 5.47 eV (6.4 along a, 5.2 along b and 4.7 along c). The plasmon is given for light polarised along a, where the crystal conducts best. With the transitions between bands, the lowest plasmon lies at 11.90 eV, where that polarisation's ε₁ rises through zero and ε₂, with the free electrons' part, is 0.87.", "For light polarised along a, the ε₂ of the transitions between bands is already over 1 at 0.3 eV, the lowest energy that is looked at, so no onset is given. A clear window, in which it stays under 1 just above the plasmon, is looked for only where the plasmon lies under 5 eV.", "At 633 nm, depending on the polarisation, it reflects 78% along a, 78% along b and 73% along c, a contrast of 5 points.", "The absorption of a small sphere of it in water has no strong, clear peak between 0.5 and 5 eV, but rises to 132 μm² per μm³ by 5 eV. The sphere's plasmon needs ε₁ near −3.5 and a small ε₂."]}, "run_times": {"this_property": ["r²SCAN single point with independent-particle optics (10 atoms, 240 k-points, 60-point k-mesh for the optics, 151 bands, k·p interpolation between the k-points): 89 s on 4 vCPUs (AMD EPYC)."]}}